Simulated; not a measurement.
{"formula": "Pb4Bi2S7", "space_group": "R-3m", "property": "relaxed structure and formation energy", "method": {"name": "r²SCAN+rVV10", "program": "dft", "known_error": "On layered crystals in our tests, it missed measured formation enthalpies by 0.08 eV per atom and volumes by 1.9% on average. Its competing phases and elements may have used any of our builds. Put on one zero, their energies agreed within 0.13 meV per atom in nine of ten, but about one magnetic run in fifty ended in another state."}, "notes": ["The values with spin–orbit coupling rest on a further run, with no atom moved. All the others leave it out. In our tests on four compounds of Pb, formation energies lay 0.12 eV per atom below measured enthalpies on average without the coupling, and 0.03 below with it.", "The hull is built from a list of measured and predicted phases of these elements, in the same method. Most of those were relaxed by a learned potential and then loosely by DFT, which in a few left the potential's cell as it was.", "Without spin–orbit coupling, which lowers free atoms of Tl, Pb, Bi and Po, the cohesive energy is too high.", "A label such as Pb1 counts that element's sites, in the structure's order.", "The formation energy is relative to fcc Pb, rhombohedral Bi and orthorhombic S₈.", "Our list of phases has no other structure of this formula, so none was compared.", "Its two gaps alone don't show whether spin–orbit coupling has inverted the bands.", "Without spin–orbit coupling, the gap in r²SCAN+rVV10 of a compound of Pb, Bi or Po can be far wider than the real one, as it is in PbTe and Bi₂Te₃.", "With spin–orbit coupling a gap in r²SCAN+rVV10 is usually too narrow, unless the bands are inverted, so it needn't be nearer the real one than the gap without."], "structure": {"cell": {"a": 4.122, "c": 69.264}, "sites": [["Pb", "6c", 0, 0, 0.076], ["Pb", "6c", 0, 0, 0.308], ["Bi", "6c", 0, 0, 0.4609], ["S", "3a", 0, 0, 0], ["S", "6c", 0, 0, 0.1472], ["S", "6c", 0, 0, 0.2322], ["S", "6c", 0, 0, 0.3839]], "relaxed_in": "r²SCAN+rVV10", "before_relaxation": {"source": "a calculated one, made by putting other elements into a structure from the Materials Project or the Crystallography Open Database and relaxing it with the learned potential PET-OMat", "space_group": "R-3m", "cell": {"a": 4.158, "c": 71.731}, "sites": [["Pb", "6c", 0, 0, 0.0742], ["Pb", "6c", 0, 0, 0.3086], ["Bi", "6c", 0, 0, 0.4575], ["S", "3a", 0, 0, 0], ["S", "6c", 0, 0, 0.1432], ["S", "6c", 0, 0, 0.2348], ["S", "6c", 0, 0, 0.3826]]}}, "values": {"formation_energy_eV_per_atom": -0.571, "energy_above_hull_meV_per_atom": 18, "cohesive_energy_eV_per_atom": 3.57, "band_gap_eV": 0.81, "gap_is_direct": true, "least_direct_gap_eV": 0.81, "density_g_per_cm3": 7.19, "volume_Å3_per_atom": 26.13, "magnetic_order": "none", "formation_energy_with_spin_orbit_eV_per_atom": -0.45, "band_gap_with_spin_orbit_eV": 0.36, "least_direct_gap_with_spin_orbit_eV": 0.36, "dimensions_of_bonding": 2, "is_polar": false, "nearest_neighbours_Å": {"Bi–S": 2.74, "Pb–S": 2.95}, "neighbours": {"Pb1 and Pb2": "6 S at 2.95 to 2.96 Å [PbS₆ octahedron]", "Bi": "6 S (3 at 2.74 and 3 at 3.00 Å) [BiS₆ octahedron, angles 87 to 98°]", "S1 and S4": "6 Pb at 2.95 to 2.96 Å", "S2": "3 Bi at 2.74 Å", "S3": "3 Pb at 2.95 Å and 3 Bi at 3.00 Å"}, "lowest_mixture_of_other_formulas": [{"formula": "PbBi2S4", "space_group": "Pnma", "share_of_atoms": 0.538, "formation_energy_eV_per_atom": -0.519, "structure_is_from": "the Materials Project"}, {"formula": "PbS", "space_group": "Fm-3m", "share_of_atoms": 0.462, "formation_energy_eV_per_atom": -0.671, "structure_is_from": "the Materials Project"}], "energy_above_that_mixture_meV_per_atom": 18}, "notes_on_the_results": {"notes": ["DFT reaches this structure both by itself and after a learned potential has taken the relaxation's first steps. No distortion of lower symmetry was looked for, except any that an order of spins or orbitals brings, so the crystal may be unstable against one.", "Through its 6 S, Pb1 shares edges with 9 Pb and 3 Bi, and corners with 3 Pb (Pb–S–Pb 180°) and 3 Bi. Through its 6 S, Pb2 shares edges with 12 Pb, and corners with 6 Pb (Pb–S–Pb 180°). Through its 6 S, Bi shares edges with 3 Pb and 6 Bi, and corners with 3 Pb.", "The strongest bonds, judged by their lengths, form layers, and the shortest contact between those is S–S at 3.60 Å.", "No moments survive from a start with parallel spins.", "The band gap is direct, at Γ."]}, "run_times": {"relaxation_and_ground_state": ["The learned potential PET-MAD, first guess at the structure, which DFT may not use (13 atoms): 12 s on 4 vCPUs (Intel Xeon).", "r²SCAN+rVV10 single point, 3 runs (13 atoms, 49 k-points): from 10 s (spin-polarised) to 11 s on 4 vCPUs, summing to 32 s.", "r²SCAN+rVV10 relaxation, 2 runs (13 atoms, 49 k-points, 6 steps): 6 s each on 16 vCPUs (AMD EPYC).", "r²SCAN+rVV10 relaxation (13 atoms, 169 k-points, 4 steps): 20 s on 4 vCPUs (Intel Xeon 6975P-C).", "r²SCAN+rVV10 single point with band energies (13 atoms, 100 k-points, bands at 48 k-points): 7 s on 16 vCPUs (AMD EPYC).", "r²SCAN+rVV10 single point with band energies (13 atoms, 100 k-points, bands at 4 k-points): 7 s on 4 vCPUs (AMD EPYC 9R45).", "r²SCAN+rVV10+SOC single point with band energies, 2 runs (13 atoms, 49 k-points): 9 s (with a search for the band edges over many further k-points) and 13 s (bands at 9 k-points) on 16 vCPUs (AMD EPYC).", "Together these used 16 vCPU-minutes."]}}